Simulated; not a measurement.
{"formula": "HgTe", "space_group": "F-43m", "property": "dilute substitutional solute", "of": {"solute": "Ta"}, "method": {"name": "r²SCAN+rVV10 supercell, relaxed in a fixed cell and corrected for its strain", "program": "dft", "known_error": "In pure non-magnetic metals, plain r²SCAN missed 22 measured heats of solution by 0.13 eV on average and up to 0.5, 32 changes of volume by 0.6 Å³ and up to 3.8, with transition metals' the worst, and 18 bindings with a vacancy by 0.07 eV and up to 0.2, and all three heats at saturation were 0.3 to 0.7 eV too high; no compound was checked."}, "notes": ["One atom of Ta took the place of one of Hg or Te in a supercell of 54 atoms that repeats every 13.8 Å, and the atoms were relaxed in the fixed cell. Each of two unlike sites was calculated.", "No site between the atoms was calculated. Each relaxation kept its starting symmetry, so a lower form with less would have been missed. Zero-point motion and the entropy of vibrations are left out.", "The values leave out spin–orbit coupling."], "caution": "Some of these results are doubtful; see the notes after them.", "values": {"heat_of_solution_from_its_element_eV": null, "heat_of_solution_at_saturation_eV": null, "change_of_volume_Å3_per_solute_atom": null}, "structure": {"cell": {"a": 6.526}, "sites": [["Hg", "4a", 0, 0, 0], ["Te", "4c", 0.25, 0.25, 0.25]], "relaxed_in": "r²SCAN+rVV10", "starting_structure": "a measured one from the Crystallography Open Database"}, "ground_state": {"method": "r²SCAN+rVV10", "program": "dft", "energy_above_hull_meV_per_atom": 0, "magnetic_order": "none"}, "notes_on_the_results": {"notes": ["With the Ta on Hg, a check fails. The electrons or holes that it frees crowd the bands of so small a supercell, which can make its energy far too high. So the numbers below are only as calculated, and none counts as a value.", "Its heat of solution on Hg is 1.52 eV, counted from bcc Ta (space group Im-3m). That is for the growth of the host that favours the solute most, with a chemical potential, counted from the element at 0 K, of −0.32 eV for Hg, in equilibrium with elemental Te. It would be 5.54 eV on Te, in the growth that favours each. At saturation the heat on Hg is 2.48 eV, with chemical potentials, counted from the elements at 0 K, of −0.64 eV for Ta and 0.00 eV for Hg, in equilibrium with elemental Hg and solid TaTe₂ from the Materials Project. The higher that is, the less dissolves.", "Relaxing moves the nearest atoms: 4 Te by 0.13 Å inwards on average. By the cell's stress and the host's bulk modulus, each atom of Ta would swell the crystal by 5.2 Å³, or 15% of a mean atom's volume. The Ta has a moment of 1.06 μB. A real solute's may fluctuate or be screened, which this calculation can't show, and its size and heat depend on it.", "Only the neutral solute was calculated. The host's bands only touch or overlap slightly, so the real crystal may have a gap, and a charged solute may then cost less.", "The remaining notes are on the crystal's structure and ground state.", "The ground state's bands, in r²SCAN+rVV10, touch or overlap only slightly, and that functional can close a real gap."]}, "run_times": {"this_property": ["Choice of a supercell: 4 s on 16 vCPUs (AMD EPYC).", "r²SCAN+rVV10 single point, 3 runs (2 atoms, 15×15×15 k-mesh): 7 to 9 s each on 4 vCPUs (AMD EPYC), summing to 23 s.", "r²SCAN+rVV10 single point, 4 runs (54 atoms): from 40 s (2×2×2 k-mesh, spin-polarised) to 3.0 min (5×5×5 k-mesh, spin-polarised) on 16 vCPUs (AMD EPYC), summing to 6.1 min.", "r²SCAN+rVV10 relaxation in a fixed cell, 5 runs (54 atoms, 2×2×2 k-mesh): from 29 s (4 steps) to 55 s (spin-polarised, 4 steps) on 16 vCPUs (AMD EPYC), summing to 3.1 min.", "Together these used 2.5 vCPU-hours.", "Its runs, timed or not, include those on the perfect crystal, but not any shared ones behind its elements' energies and its competing phases."]}}